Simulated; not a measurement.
{"formula": "Sc2ZrZn9", "space_group": "R-3m", "property": "relaxed structure and formation energy", "method": {"name": "r²SCAN", "program": "dft", "known_error": "On alloys and other crystals with few anions or none in our tests, it missed measured formation enthalpies by 0.05 eV per atom and volumes by 1.5% on average. Its competing phases and elements may have used any of our builds. Put on one zero, their energies agreed within 0.13 meV per atom in nine of ten, but about one magnetic run in fifty ended in another state."}, "notes": ["A learned potential took the relaxation's first steps, and DFT finished it. No distortion of lower symmetry was looked for, except any that an order of spins or orbitals brings, so the crystal may be unstable against one.", "The hull is built from a list of measured and predicted phases of these elements, in the same method. Most of those were relaxed by a learned potential and then loosely by DFT, which in a few left the potential's cell as it was.", "In our tests the cohesive energies of 22 transition metals missed by 0.4 eV per atom on average, and a compound carries its elements' errors in proportion.", "The states at the Fermi level are averaged over about 0.1 eV.", "A label such as Zn1 counts that element's sites, in the structure's order.", "The formation energy is relative to hcp Sc (ferromagnetic in r²SCAN, unlike the real metal; the moments lower that metal by about 40 meV per Sc atom), ω-Zr (lower in r²SCAN than its usual form) and hcp Zn.", "Our list of phases has no other structure of this formula, so none was compared.", "r²SCAN can give a metal moments that are too large, or that the real one lacks, and can choose the wrong order."], "values": {"formation_energy_eV_per_atom": -0.313, "energy_above_hull_meV_per_atom": 34, "cohesive_energy_eV_per_atom": 2.56, "band_gap_eV": 0.0, "states_at_fermi_level_per_eV_per_atom": 0.53, "unenhanced_sommerfeld_coefficient_mJ_per_K2_per_mol_of_atoms": 1.25, "density_g_per_cm3": 6.68, "volume_Å3_per_atom": 15.95, "magnetic_order": "antiferromagnetic", "kind_of_order_is_decided_in_this_method": true, "net_moment_μB_per_formula_unit": 0.0, "dimensions_of_bonding": 3, "is_polar": false, "nearest_neighbours_Å": {"Zn–Zn": 2.54, "Sc–Zn": 2.94, "Zr–Zn": 3.0}, "neighbours": {"Sc": "12 Zn (6 at 2.94, 3 at 3.07 and 3 at 3.08 Å), 3 Sc at 3.28 Å and 1 Zr at 3.43 Å", "Zr": "18 Zn (6 at 3.00 and 12 at 3.31 Å) and 2 Sc at 3.43 Å", "Zn1": "6 Zn at 2.55 Å and 6 Sc at 3.07 Å [icosahedron]", "Zn2": "9 Zn (3 at 2.54, 3 at 2.55 and 3 at 3.00 Å) and 3 Zr at 3.00 Å", "Zn3": "7 Zn (1 at 2.54, 4 at 2.55 and 2 at 2.65 Å), 3 Sc (2 at 2.94 and 1 at 3.08 Å) and 2 Zr at 3.31 Å [icosahedron]"}, "lowest_mixture_of_other_formulas": [{"formula": "ScZn3", "space_group": "Pnma", "share_of_atoms": 0.667, "formation_energy_eV_per_atom": -0.359, "structure_is_by_analogy": true}, {"formula": "ZrZn3", "space_group": "P6_3/mmc", "share_of_atoms": 0.333, "formation_energy_eV_per_atom": -0.322, "structure_is_from": "the Materials Project"}], "energy_above_that_mixture_meV_per_atom": 34}, "structure": {"cell": {"a": 5.196, "c": 24.561}, "sites": [["Sc", "6c", 0, 0, 0.1396], ["Zr", "3a", 0, 0, 0], ["Zn", "3b", 0, 0, 0.5], ["Zn", "6c", 0, 0, 0.3345], ["Zn", "18h", 0.1634, 0.8366, 0.2496]], "relaxed_in": "r²SCAN", "before_relaxation": {"source": "a calculated one from the Alexandria database", "space_group": "R-3m", "cell": {"a": 5.243, "c": 24.914}, "sites": [["Sc", "6c", 0, 0, 0.1395], ["Zr", "3a", 0, 0, 0], ["Zn", "3b", 0, 0, 0.5], ["Zn", "6c", 0, 0, 0.3346], ["Zn", "18h", 0.1633, 0.8367, 0.2493]]}}, "run_times": {"relaxation_and_ground_state": ["The learned potential PET-MAD, first guess at the structure, which DFT may not use (12 atoms): 12 s on 4 vCPUs (AMD EPYC).", "r²SCAN single point, 6 runs (12 atoms): from 10 s (196 k-points, light settings) to 25 s (196 k-points, spin-polarised, light settings) on 4 vCPUs (AMD EPYC), summing to 1.8 min.", "r²SCAN single point, 10 runs (spin-polarised): from 9 s (12 atoms, 500 k-points) to 44 s (24 atoms, 256 k-points) on 16 vCPUs (AMD EPYC), summing to 3.0 min.", "r²SCAN relaxation, 4 runs (spin-polarised): from 14 s (12 atoms, 196 k-points, 5 steps) to 61 s (24 atoms, 256 k-points, 4 steps) on 16 vCPUs (AMD EPYC), summing to 2.1 min.", "r²SCAN single point with band energies (24 atoms, 256 k-points, bands at 180 k-points, spin-polarised): 95 s on 16 vCPUs (AMD EPYC).", "Together these used 1.9 vCPU-hours."]}}